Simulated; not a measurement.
{"step": "ZrCpCl3* + H* → ZrCpCl2* + HCl*", "abbreviations": {"Cp": "cyclopentadienyl, C5H5"}, "face": "ZrSi₂(021)", "about": "Part of a network of reactions for the thermal atomic layer deposition of ZrSi2 on itself. The slab was cut from the crystal at rev-vdW-DF2's lattice (a = 3.698, b = 14.789, c = 3.674 Å), and is 8.9 Å thick, with its lowest 56% of atoms held and Si outermost. In rev-vdW-DF2 it had the lowest surface energy, by only 2.8%, of 36 endings of 9 low-index faces that aren't polar, each in its smallest cell, at chemical potentials midway between those of the film's equilibria with its two neighbouring solids. In rev-vdW-DF2's tests of this slab with Cl, CO and an adatom, a finer k-mesh than the energies' moved an energy of adsorption by up to 0.02 eV (1.3%), a wider cell (where the site was the same) by 0.03 eV (2.3%), and more held layers by 0.10 eV (7.1%), where the percentages are of those energies' mean size. By rev-vdW-DF2's static energies this ending would take up more Si even at the film's Si-poor limit, so a lone fragment here binds to a face that would probably be partly covered.", "method": "Plane-wave PAW DFT in our DFT code. rev-vdW-DF2 made the structures and vibrations, from starts that learned potentials proposed, and r²SCAN+rVV10, optB88-vdW and RPBE are single points on those structures. optB88-vdW is close kin to rev-vdW-DF2, so their agreement shows little, and RPBE has no dispersion, so it binds large fragments too weakly. A star marks what is adsorbed. Each fragment is alone in its cell on a clean face, where a film that grows is crowded and rough. Energies are electronic, with no zero-point energy unless they say so. The slab is Zr18Si36, with its lowest 30 atoms held, in a cell of 0.92 nm² by 27.5 Å, with a dipole correction. Its k-mesh is 2×2 shifted for structures and 3×3 for energies, which are extrapolated from a Gaussian smearing of 0.2 eV. Each energy had a search for lower electronic states. rev-vdW-DF2's also tested for a magnet, and the other methods have spin only where it found one. Wavenumbers are with the slab held still, so by the reduced mass the stretch of a bond to one of its atoms is too low, by up to about half where that atom is much the lighter. Reactants and products are each at their lowest found, and apart, from runs that aren't among those timed here. For a metal complex that any cycle doses, a whole silane, H2, O2, O3 and N2O, that is only among the forms in which it lands from the gas. Atoms count as bonded within 1.22 times the sum of their covalent radii plus 0.1 Å, and hollows of different stacking aren't told apart.", "search": "The learned potential PET-MAD began 18 scans and 40 guesses with the bonds half made, and refined the lowest, which it also tried at 24 other places. Another learned potential climbed from 32 copies of the lowest tops. DFT tried 3 of the lowest paths, and a lower one may exist. Moves between sites and conformers are taken to be faster than the step. One calculator jumped between all these structures, which is the likely cause of any warning on its trajectory's energy.", "known_errors": ["Against 15 barriers of small molecules on Ru, Rh, Ir and NiAl, derived from measurements (three are those of functionals that match molecular beams, one of them RPBE), the mean absolute error was 0.41 eV (46% of the mean size) in rev-vdW-DF2, 0.50 (55%) in r²SCAN+rVV10, 0.35 (39%) in optB88-vdW and 0.16 (18%) in RPBE. On average rev-vdW-DF2 put the 7 from the gas 0.56 eV (77%) too low, the 5 splittings on the surface 0.29 eV (31%) too low and the 3 recombinations 0.28 eV (22%) too high. In rev-vdW-DF2, 29 differences between them of over 0.2 eV (0.87 on average) were 58% off, and 86% had the right sign. So rev-vdW-DF2 missed our pass mark (0.2 eV and 25%, with differences under 50% off and 85% right in sign). RPBE met it. Trends between faces are barely tested. No measured case had a halogen, a precursor or a large ligand, or was on Mo or a silicide.", "In all 26 whole reactions that were checked against tabulated enthalpies (of metal halides, carbonyls and RuO₄), all four methods put the way from the gaseous precursor to the film too far uphill, by a mean 1.6 to 1.9 eV a molecule (47% to 57% of the mean size). Their spread doesn't show this error, and how it's shared among the steps is unknown.", "A random 162 steps were searched again on PET-MAD alone, about three times as hard and from another seed. In rev-vdW-DF2 its top was over 0.1 eV lower (about 14% of a typical barrier) in 24, and that much higher in 11. Only 10 of the lower ones were converged saddles that lead to the products, and those were at most 0.5 eV lower.", "As a test of the program alone, VASP made r²SCAN+rVV10 single points on the same structures for 1099 steps of smaller fragments without spin. Its barriers differed from our DFT code's by a mean 0.004 eV (0.6% of their mean size), and by at most 0.03."], "outcome": "The top is a saddle that was converged on DFT's forces, with a negative curvature along its mode. DFT relaxations from its two sides gave the structures before and after it. Those could stop at 0.05 eV/Å, so either may be a shelf and no true minimum.", "top_above_the_reactants_eV": {"rev-vdW-DF2": 1.9, "r²SCAN+rVV10": 2.03, "optB88-vdW": 1.92, "RPBE": 1.59, "range": "0.44 eV, 24% of their mean size (0.13 eV without RPBE)"}, "reaction_energy_eV": {"rev-vdW-DF2": 0.96, "r²SCAN+rVV10": 1.06, "optB88-vdW": 1.06, "RPBE": 1.03, "range": "0.10 eV, 10% of their mean size (0.10 eV without RPBE)", "signs": "agree"}, "rates": {"about": "By transition-state theory, at kT/h over the highest in free energy of the top and the two sides, with no tunnelling, diffusion or count of equivalent paths. Where two fragments meet, a constant is per site, and is to be multiplied by both coverages. The adsorbate's atoms vibrate harmonically on a rigid slab, with imaginary modes and those under 50 cm⁻¹ raised to that, which understates the entropy of what is loosely bound.", "°C": [200, 300, 400], "forward": {"rev-vdW-DF2_zero_point_change_to_the_top_eV": -0.03, "rev-vdW-DF2_prefactor_over_the_top_at_300_°C_per_s": "1.2e+13", "log10_rate_constant_per_s": {"rev-vdW-DF2": [-6.9, -3.4, -0.9], "r²SCAN+rVV10": [-8.2, -4.5, -1.8], "optB88-vdW": [-7.1, -3.5, -1.0], "RPBE": [-3.6, -0.6, 1.4], "range": [4.6, 3.9, 3.2], "range_without_RPBE": [1.3, 1.1, 0.9]}}, "backward": {"rev-vdW-DF2_zero_point_change_to_the_top_eV": -0.04, "rev-vdW-DF2_prefactor_over_the_top_at_300_°C_per_s": "4.1e+12", "log10_rate_constant_per_s": {"rev-vdW-DF2": [3.0, 4.7, 5.8], "r²SCAN+rVV10": [2.7, 4.4, 5.6], "optB88-vdW": [3.8, 5.4, 6.5], "RPBE": [7.1, 8.0, 8.7], "range": [4.4, 3.6, 3.1], "range_without_RPBE": [1.1, 1.0, 0.9]}}}, "in_rev-vdW-DF2": {"apart": {"ZrCpCl3*": "Zr to 2 Si and 2 Zr; Cl to 1 Zr (×2)", "H*": "H to 1 Si and 1 Zr", "ZrCpCl2*": "Zr to 3 Si and 3 Zr; Cl to 1 Zr (×2)", "HCl*": "Cl to 1 Zr"}, "along_the_path": {"before": {"eV_against_the_top_on_the_structures_mesh": -1.54, "parting_Zr1–Cl13_Å": 2.52, "forming_Cl13–H15_Å": 2.48, "bonded": "Zr to 2 Si and 2 Zr; Cl to 1 Zr (×2); H to 1 Si"}, "top": {"eV_against_the_top_on_the_structures_mesh": 0.0, "parting_Zr1–Cl13_Å": 3.83, "forming_Cl13–H15_Å": 1.36, "bonded": "Zr to 2 Si and 2 Zr; Cl to 1 Zr"}, "after": {"eV_against_the_top_on_the_structures_mesh": -0.02, "parting_Zr1–Cl13_Å": 4.47, "forming_Cl13–H15_Å": 1.34, "bonded": "Zr to 2 Si and 2 Zr; Cl to 1 Zr"}}, "at_the_top": {"bonds_to_the_slab_Å": {"Zr1–Si(s)": [2.73, 2.85], "Zr1–Zr(s)": [3.53, 3.73], "Cl12–Zr(s)": [2.8]}, "own_bonds_Å": {"Zr1–C2": 2.49, "Zr1–C4": 2.53, "C2–C4": 1.43, "Zr1–C6": 2.54, "C4–C6": 1.42, "Zr1–C8": 2.5, "C6–C8": 1.42, "Zr1–C10": 2.48, "C2–C10": 1.42, "C8–C10": 1.42, "Zr1–Cl12": 2.46, "Zr1–Cl14": 2.47, "Cl13–H15": 1.36}, "bader_charge_e": 0.05, "bader_charges_e": {"Zr1": 1.84, "C2": -0.17, "C4": -0.15, "C6": -0.13, "C8": -0.14, "C10": -0.14, "Cl12": -0.65, "Cl13": -0.41, "Cl14": -0.61}, "work_function_eV": {"clean": 4.95, "with_it": 4.56}, "d_band_centre_of_the_bonded_atoms_when_clean_eV": 1.3, "largest_move_of_a_slab_atom_Å": 0.16, "wavenumbers_cm-1": "40i 31 47 56 62 74 78 94 95 110 136 150 180 271 275 303 316 325 439 485 595 598 799 806 819 829 830 891 906 1003 1007 1050 1057 1119 1247 1353 1357 1422 1424 1859 3127 3134 3141 3147 3160", "structure_Å": "Zr1 0.00 0.00 2.05; C2 0.29 -2.06 3.43; H3 1.03 -2.78 3.10; C4 -1.09 -2.05 3.06; H5 -1.60 -2.80 2.47; C6 -1.70 -0.93 3.69; H7 -2.75 -0.64 3.59; C8 -0.71 -0.25 4.44; H9 -0.85 0.66 5.01; C10 0.52 -0.95 4.29; H11 1.47 -0.67 4.72; Cl12 -1.96 1.39 1.52; Cl13 3.63 -1.02 2.72; Cl14 1.32 1.95 2.81; H15 3.60 -1.60 1.49; Zr(s) -1.19 0.94 -1.14; Zr(s) 1.76 -1.05 -1.06; Si(s) -0.79 -1.66 0.04; Si(s) 1.35 1.51 0.05"}}, "run_times": ["a search for a fragment's poses with the learned potential PET-MAD (68 atoms): 1,112 s on 16 vCPUs (Intel Xeon).", "a search for a step's saddles with the learned potential PET-MAD (69 atoms): 1,559 s on 16 vCPUs (AMD EPYC).", "rev-vdW-DF2 search for a saddle and its ends in our DFT code, with the learned potential PET-MAD choosing the steps, 2 runs (69 atoms): 344 to 532 s each on 16 vCPUs (AMD EPYC, Intel Xeon).", "rev-vdW-DF2 relaxation of a slab in our DFT code (54 atoms): 18 s on 16 vCPUs (AMD EPYC).", "rev-vdW-DF2 single point on a slab in our DFT code, with a search for lower electronic states, 3 runs (54 to 69 atoms): 10 to 330 s each on 16 vCPUs (AMD EPYC, Intel Xeon).", "r²SCAN+rVV10 single point on a slab in our DFT code, with a search for lower electronic states, 2 runs (54 to 69 atoms): 82 to 227 s each on 16 vCPUs (AMD EPYC, Intel Xeon).", "optB88-vdW single point on a slab in our DFT code, with a search for lower electronic states, 2 runs (54 to 69 atoms): 26 to 75 s each on 16 vCPUs (AMD EPYC, Intel Xeon).", "RPBE single point on a slab in our DFT code, with a search for lower electronic states, 2 runs (54 to 69 atoms): 17 to 42 s each on 16 vCPUs (AMD EPYC, Intel Xeon).", "searches for saddles and their ends with a learned potential, and not DFT (69 atoms): 33 s on one shared H100.", "rev-vdW-DF2 force constants of an adsorbate by finite differences in our DFT code, 3 runs (69 atoms): 275 to 790 s each on 16 vCPUs (AMD EPYC, Intel Xeon)."]}